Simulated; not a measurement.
{"formula": "InGaAlSb3", "space_group": "Imm2", "property": "Mössbauer parameters", "of": {"nucleus": "121Sb"}, "method": {"name": "r²SCAN+rVV10", "program": "dft", "known_error": "In our tests its isomer shifts missed 16 measured ones by 0.5 mm/s on average, and its quadrupole couplings missed 83 measured ones of various elements, three of them Sb's, by 10% in the median."}, "notes": ["The parameters are for atoms at rest. Velocities are for the γ ray of 37.13 keV. The coupling is eQVzz, for the ground level's tabulated quadrupole moment Q of −543 mb (Stone, IAEA, INDC(NDS)-0833, 2021). A site's number counts its element's sites in the structure's order.", "The isomer shift is against InSb, from the density at the nucleus by a straight line that is fitted to the measured shifts of 16 sites. In our tests that line put InSb itself at +0.47 mm/s, and not at zero. How well it ranks similar crystals hasn't been tested.", "Spin–orbit coupling is left out, which can move the gradients at and beside In and Sb. In our tests it moved some heavy elements' by next to nothing, and Bi's in Bi₂Se₃ by over half.", "The remaining notes are on the crystal's structure and ground state.", "Without spin–orbit coupling, a narrow gap in r²SCAN+rVV10 of a compound of Sb, Te, Hg or Tl can be too wide as well as too narrow.", "With spin–orbit coupling a gap in r²SCAN+rVV10 is usually too narrow, so it needn't be nearer the real one than the gap without."], "structure": {"cell": {"a": 4.417, "b": 4.424, "c": 18.834}, "sites": [["In", "2a", 0, 0, 0], ["Ga", "2a", 0, 0, 0.3305], ["Al", "2a", 0, 0, 0.6705], ["Sb", "2b", 0, 0.5, 0.2509], ["Sb", "2b", 0, 0.5, 0.5911], ["Sb", "2b", 0, 0.5, 0.9095]], "relaxed_in": "r²SCAN+rVV10", "starting_structure": "a calculated one from the Materials Project"}, "values": {"sites": {"Sb1": {"isomer_shift_mm_per_s": 0.97, "quadrupole_coupling_mm_per_s": -3.05, "Vzz_1e21_V_per_m2": 6.96, "asymmetry": 0.79, "Vzz_axis": "along b"}, "Sb2": {"isomer_shift_mm_per_s": 1.01, "quadrupole_coupling_mm_per_s": 1.45, "Vzz_1e21_V_per_m2": -3.3, "asymmetry": 0.02, "Vzz_axis": "along b"}, "Sb3": {"isomer_shift_mm_per_s": 0.65, "quadrupole_coupling_mm_per_s": 1.88, "Vzz_1e21_V_per_m2": -4.28, "asymmetry": 0.6, "Vzz_axis": "along b"}}, "mean_isomer_shift_mm_per_s": 0.88}, "ground_state": {"method": "r²SCAN+rVV10", "program": "dft", "energy_above_hull_meV_per_atom": 13, "magnetic_order": "none"}, "notes_on_the_results": {"notes": ["By Löwdin's projections, Sb1's valence shell holds 1.43 s and 3.48 p electrons, of which the p orbital along the axis of Vzz holds 1.12 electrons, and the two across it 1.18 each on average; Sb2's valence shell holds 1.43 s and 3.58 p electrons, of which the p orbital along the axis of Vzz holds 1.20 electrons, and the two across it 1.19 each on average; Sb3's valence shell holds 1.44 s and 3.44 p electrons, of which the p orbital along the axis of Vzz holds 1.18 electrons, and the two across it 1.13 each on average. These counts move charge from anions to cations, so they compare only between sites with like neighbours, and to about 0.03 electron. In our tests an imbalance of under 0.2 electron followed the gradient poorly. In a few test crystals an s electron was worth about −19 mm/s of shift, and a p electron +1."]}, "run_times": {"this_property": ["r²SCAN+rVV10 single point with electric field gradients (6 atoms, 200 k-points): 20 s on 4 vCPUs (AMD EPYC).", "r²SCAN+rVV10 single point (6 atoms, 200 k-points): 28 s on 4 vCPUs (AMD EPYC).", "Together these used 3.2 vCPU-minutes."]}}